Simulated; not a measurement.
{"formula": "Cs2CaH2F2", "space_group": "I4/mmm", "property": "effective masses", "method": {"name": "r²SCAN without spin–orbit coupling or phonons, as the bare bands' conductivity masses, averaged over each edge's carriers at 300 K", "program": "The DFT code and BoltzTraP2 26.3.1", "known_error": "In our tests against HSE06 with spin–orbit coupling, r²SCAN's mean masses were 8% off for the electrons of 12 semiconductors and 13% off for the holes of nine, which were mostly too light."}, "notes": ["A carrier's mass is the harmonic mean over directions.", "The distance to the next band is the least at one k-point, among the states within 0.1 eV of the edge.", "Values are capped at 50 mₑ. A heavier mass is only rough, and the interpolation's noise can make it far too light.", "Coordinates of k are in the reciprocal axes of the conventional cell.", "The remaining notes are on the crystal's structure and ground state.", "The gap in r²SCAN is typically 20 to 30% too narrow, by our tests."], "values": {"electron_mass_mₑ": 0.65, "electron_masses_by_direction_mₑ": {"in the ab plane": 0.56, "along c": 0.98}, "electron_density_of_states_mass_mₑ": 1.6, "effective_density_of_conduction_states_at_300_K_per_cm3": 5.3e+19, "conduction_bottom_at": "near k = (0.5, 0, 0)", "distance_to_the_next_conduction_band_eV": 0.12, "hole_mass_mₑ": 1.6, "hole_masses_by_direction_mₑ": {"in the ab plane": 1.1, "along c": "over 50"}, "hole_density_of_states_mass_mₑ": 4.5, "effective_density_of_valence_states_at_300_K_per_cm3": 2.4e+20, "valence_top_at": "near k = (0.5, 0, 0)", "distance_to_the_next_valence_band_eV": 0.45}, "structure": {"cell": {"a": 4.535, "c": 15.386}, "sites": [["Cs", "4e", 0, 0, 0.3551], ["Ca", "2a", 0, 0, 0], ["H", "4e", 0, 0, 0.1497], ["F", "4c", 0, 0.5, 0]], "relaxed_in": "r²SCAN", "starting_structure": "a calculated one from the Open Quantum Materials Database"}, "ground_state": {"method": "r²SCAN", "program": "dft", "energy_above_hull_meV_per_atom": 0, "magnetic_order": "none"}, "notes_on_the_results": {"notes": ["Holes, whose edge lies at a point near k = (0.5, 0, 0): 1.06 mₑ in the ab plane and 53 along c, with a harmonic mean of 1.57. Their density-of-states mass, with all bands and valleys, is 4.50 mₑ. At the edge's own wavevector, the next band lies 0.48 eV lower. Among the states within 0.1 eV of the edge, that vertical distance falls to about 0.45 eV."]}, "run_times": {"this_property": ["r²SCAN single point with band energies, 5 runs (7 atoms, 75 k-points): from 5 s (bands at 5 k-points) to 17 s (bands at 212 k-points) on 4 vCPUs (Intel Xeon), summing to 53 s.", "r²SCAN single point with band energies, 2 runs (7 atoms, 75 k-points, bands at 320 k-points): 5 to 9 s each on 16 vCPUs.", "BoltzTraP2, band interpolation and Boltzmann transport (7 atoms, 4 bands, 387 irreducible k-points): 13 s on 4 vCPUs (AMD EPYC).", "Together these used 8.1 vCPU-minutes."]}}